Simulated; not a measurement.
{"formula": "ZnIn2Se4", "space_group": "P-42m", "property": "lattice thermal conductivity", "of": {"temperature_K": 600}, "method": {"name": "the phonons' Boltzmann equation with three-phonon, four-phonon and isotope scattering, and wave-like tunnelling between branches, on forces from r²SCAN+rVV10", "program": "The DFT code, phono3py 4.13 and FourPhonon 1.3, with our own scripts for the force constants", "known_error": "In our test of r²SCAN near 300 K on 44 crystals that are bonded in three dimensions, it lay typically 13% above single crystals' measured values and 50% above polycrystals', and one in ten was off by a factor of 2."}, "notes": ["The crystal is taken as perfectly ordered, and any mixing of its elements on one kind of site, as in a solid solution, would usually lower the conductivity, and greatly if their masses differ widely.", "The conductivity is a mean over directions, for the perfect lattice as it is at 0 K, whether or not that survives to this temperature.", "The force constants were fitted to the forces in 148 randomly displaced supercells, with Born charges found by perturbation theory with r²SCAN.", "The strongest bonds set the cubic forces' share, which says little of a loosely held atom.", "The carriers' medians are weighted by the heat that each mode carries, and that of the free path needn't be the product of the other two. These medians follow whichever modes still carry the heat, so more scattering can raise them.", "Branches are counted from the lowest at each wavevector.", "The phonons' mesh has 1,573 wavevectors, and a listed mode's share of the heat is that of all its equivalent wavevectors together. The modes nearest Γ also stand for the longer waves that the mesh misses, so their shares, and those of the lowest frequencies, depend on the mesh. The four-phonon rates are sampled at random, so the lifetime and share of a mode that is scattered mostly that way can be far off.", "Tunnelling between branches is in the conductivity, and is left out of the shares of the heat and of the medians.", "Wavevectors q are in the reciprocal axes of the conventional cell.", "The remaining notes are on the crystal's structure and ground state.", "The gap in r²SCAN+rVV10 is typically 20 to 30% too narrow, by our tests."], "structure": {"cell": {"a": 5.76, "c": 5.657}, "sites": [["Zn", "1a", 0, 0, 0], ["In", "2f", 0.5, 0, 0.5], ["Se", "4n", 0.2632, 0.2632, 0.2155]], "relaxed_in": "r²SCAN+rVV10", "starting_structure": "a calculated one from the Alexandria database"}, "values": {"conductivity_W_per_m_K": 2.8, "conductivity_by_axis_W_per_m_K": {"a": 2.8, "b": 2.8, "c": 2.7}, "isotopically_pure_conductivity_W_per_m_K": 2.8, "conductivity_in_100_nm_grains_W_per_m_K": 1.9, "conductivity_by_axis_within_one_100_nm_grain_W_per_m_K": {"a": 1.9, "b": 1.9, "c": 1.9}, "frequency_below_which_heat_is_carried_in_100_nm_grains_cm-1": {"50%": 43, "90%": 80}, "percent_of_heat_by_the_lowest_three_branches_in_100_nm_grains": 75, "lattice_thermal_diffusivity_mm2_per_s": 1.8, "isochoric_heat_capacity_MJ_per_m3_K": 1.53, "heat_carriers": {"median_free_path_nm": 30, "median_speed_km_per_s": 1.8, "median_lifetime_ps": 14, "percent_of_heat_capacity_that_carries_half_the_heat": 1.4}, "frequency_below_which_heat_is_carried_cm-1": {"50%": 38, "90%": 72}, "percent_of_heat_by_frequency_cm-1": {"0 to 20": 21, "20 to 30": 15, "30 to 40": 19, "40 to 50": 20, "50 to 60": 8, "60 to 70": 6, "70 to 80": 4, "80 to 90": 2, "90 to 100": 0, "over 100": 5}, "percent_of_heat_by_branch": {"1": 28, "2": 27, "3": 27, "4": 3, "5": 2, "6": 2, "7 to 21": 10}, "modes_that_carry_the_most_heat": [{"branch": 3, "at": "q = (1/11, 0, 0)", "equivalent_wavevectors": 4, "frequency_cm-1": 17, "speed_km_per_s": 3.3, "lifetime_ps": 94, "percent_of_heat": 4.2}, {"branch": 3, "at": "q = (1/11, 0, 1/13)", "equivalent_wavevectors": 8, "frequency_cm-1": 26, "speed_km_per_s": 3.5, "lifetime_ps": 31, "percent_of_heat": 2.5}, {"branch": 3, "at": "q = (0, 0, 1/13)", "equivalent_wavevectors": 2, "frequency_cm-1": 15, "speed_km_per_s": 3.3, "lifetime_ps": 120, "percent_of_heat": 2.2}, {"branch": 2, "at": "q = (1/11, 0, 0)", "equivalent_wavevectors": 4, "frequency_cm-1": 13, "speed_km_per_s": 2.3, "lifetime_ps": 92, "percent_of_heat": 2.1}, {"branch": 1, "at": "q = (1/11, 0, 1/13)", "equivalent_wavevectors": 8, "frequency_cm-1": 10, "speed_km_per_s": 1.6, "lifetime_ps": 120, "percent_of_heat": 2.0}, {"branch": 1, "at": "q = (1/11, 0, 0)", "equivalent_wavevectors": 4, "frequency_cm-1": 12, "speed_km_per_s": 2.2, "lifetime_ps": 91, "percent_of_heat": 1.9}, {"branch": 3, "at": "q = (2/11, 1/11, 1/13)", "equivalent_wavevectors": 16, "frequency_cm-1": 46, "speed_km_per_s": 3.1, "lifetime_ps": 16, "percent_of_heat": 1.6}, {"branch": 2, "at": "q = (1/11, 1/11, 1/13)", "equivalent_wavevectors": 8, "frequency_cm-1": 16, "speed_km_per_s": 2.0, "lifetime_ps": 57, "percent_of_heat": 1.4}], "heat_capacity_weighted_anharmonic_linewidth_percent_of_frequency": 2.4, "cubic_forces_at_classical_thermal_displacements_percent_of_harmonic": 28, "four_phonon_percent_of_heat_carrying_phonons_scattering": 20, "tunnelling_percent_of_conductivity": 4}, "ground_state": {"method": "r²SCAN+rVV10", "program": "dft", "energy_above_hull_meV_per_atom": 0, "magnetic_order": "none"}, "notes_on_the_results": {"notes": ["The conductivity would be 30% higher without four-phonon scattering, and 2% lower in the relaxation-time approximation.", "Our own correction for the longest sound waves, which phono3py's mesh samples poorly, gives 9% of the conductivity.", "The grains' walls are taken to scatter every phonon. The conductivity in grains includes 0.12 W/(m K) of tunnelling, which was calculated again with the walls' scattering added to the modes' widths. The values by axis within one grain include tunnelling.", "Tunnelling isn't calculated again for the mean values without four-phonon scattering and with one isotope of each element, but is held at 0.12 W/(m K).", "By the fitted force constants, the lowest optical mode at Γ is 55 cm⁻¹, with 64% of its kinetic energy on In and 36% on Se; and the lowest mode of the waves that double the cell, at A, is 31 cm⁻¹, moving the atoms mostly perpendicular to c, with 60% of its kinetic energy on In and 40% on Se. Under 40 cm⁻¹ the fit can be off by tens of cm⁻¹, and can hide a weak instability. A mode can be low because its atoms are heavy, so these shares needn't show which atom is held most loosely.", "A separate calculation of its harmonic spectrum, by frozen waves, found no imaginary mode at its own wavevectors."]}, "run_times": {"this_property": ["Drawing of randomly displaced supercells: 1 s on 4 vCPUs (Intel Xeon).", "r²SCAN+rVV10 single point, 78 runs: from 7 s (28 atoms, 9 k-points) to 20 s (35 atoms, 16 k-points) on 16 vCPUs (AMD EPYC), summing to 14 min.", "r²SCAN+rVV10 single point, 74 runs: from 12 s (21 atoms, 2×2×2 k-mesh) to 25 s (28 atoms, 2×2×2 k-mesh) on 4 vCPUs (AMD EPYC), summing to 22 min.", "r²SCAN DFPT permittivity and Born charges with their ground state (7 atoms, 128 k-points, 432-point k-mesh for the density and further k-points of its own for the field's response): 43 s on 16 vCPUs (AMD EPYC).", "phono3py and FourPhonon, phonon Boltzmann transport with three-phonon scattering and randomly sampled four-phonon processes, after a fit of force constants to given forces (7 atoms, 1,573 three-phonon q-points): 4.0 min on 16 vCPUs (AMD EPYC).", "Together these used 6.6 vCPU-hours."]}}